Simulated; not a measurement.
{"formula": "Mg2Ir2Ga", "space_group": "P4/mbm", "property": "Bader charges", "method": {"name": "r²SCAN, with Bader's analysis of the density", "program": "our DFT code", "known_error": "In our tests on over 100 crystals, our DFT code's and VASP's mean charges of an element differed by 0.01 e in the median, and by about 0.3 e at most, in perchlorates, where our DFT code's match a calculation with all the electrons."}, "notes": ["A Bader charge is not an oxidation state: in a salt it's usually smaller, and in an alloy it also counts how the atoms share the space.", "Our own script averages the atoms' charges, and gives any maximum of the density on a bond between two like atoms of a non-metal or metalloid to those atoms.", "Electrons between the atoms, as in an electride, count as an atom's unless the density has a maximum there.", "The values leave out spin–orbit coupling."], "values": {"mean_charges_e": {"Mg": 1.6, "Ir": -1.78, "Ga": 0.36}, "mean_basin_volumes_Å3": {"Mg": 5.9, "Ir": 28.2, "Ga": 15.6}}, "structure": {"cell": {"a": 6.329, "c": 4.18}, "sites": [["Mg", "4g", 0.1647, 0.6647, 0], ["Ir", "4h", 0.36, 0.86, 0.5], ["Ga", "2b", 0, 0, 0.5]], "relaxed_in": "r²SCAN", "starting_structure": "a calculated one from the Open Quantum Materials Database"}, "ground_state": {"method": "r²SCAN", "program": "our DFT code", "energy_above_hull_meV_per_atom": 0, "magnetic_order": "none"}, "run_times": {"this_property": ["Our DFT code, r²SCAN single point with Bader charges (10 atoms, 512 k-points): 30 s on 4 vCPUs (AMD EPYC)."]}}